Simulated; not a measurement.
{"material": "amorphous SiO₂/largely crystalline HfO₂ with an oxide layer of 75% In and 25% Ti", "family": "dipole layers between amorphous silica and largely crystalline hafnia", "design": {"dopant": "In", "codopant": "Ti", "share": 25}, "added_cations_1e14_per_cm2": {"In": 5.44, "Ti": 1.81}, "method": "Learned potentials made this structure. NEP89 quenched the two films, and PET-MAD relaxed them, and then, with every mass set to 25 u, melted the middle of the stack at 5000 K, held it at 3200 K for 4.5 ps, cooled it to 1400 K in 9 ps and then to 100 K, and relaxed it. r²SCAN at 500 eV (PAW, Γ point, dipole correction) then relaxed it for up to 12 steps, towards 0.12 eV/Å. Atoms tagged 0 stayed where the potentials put them, and those tagged 2 moved as one body. The undoped stacks' and crystalline oxides' values were calculated beforehand in the DFT code, with the same PAW files. A threshold shift is the vacuum step of a blank, which is the same stack with a layer of HfO₂, less this stack's.", "check_against_measurements": "This method missed its check: for six elements, differences between mean shifts were 0.32 V off, where 0.25 was allowed and predicting no change gives 0.44. That supports a large change's direction, and not its size. The other quantities are unchecked. No measured shift was compared for In. Measured with Ti alone, in other stacks: about +0.25 V for 1 nm of its oxide (Maeng et al., Applied Physics Letters 96, 082905, 2010).", "limits": "There is no silicon channel, gate metal or fixed charge, and the layer was put at the interface by hand. The potentials have no explicit long-range electrostatics. PET-MAD's energies favour large dipoles more than r²SCAN's do, so it probably exaggerates differences between layers. The slab's free faces can set its gap. The melt's height is fixed by an assumed volume for each oxide, which the added thickness mostly repeats.", "note": "This is one small glass. Its step scatters from glass to glass by 0.6 to 1.2 V, depending on the layer, so only the mean of many is a prediction. A state's shares are as the DFT code divides it among the atoms, and another division would give other shares.", "zero_of_the_shifts": "The blank only adds HfO₂ to HfO₂, which should shift nothing, yet its vacuum step lies 0.26 ± 0.05 V from that of the stack with no layer, for an unknown cause. So the zero of these shifts is unsure by about that much, and those from the blank were mostly more negative than the measured ones. This layer's mean shift is negative from the blank and positive from the stack with no layer, so the calculation doesn't show which way it moves a threshold.", "threshold_shift_of_all_cells_V": {"mean": -0.043, "standard_error": 0.065, "cells": 127, "mean_from_the_stack_with_no_layer": 0.22}, "r2SCAN": {"vacuum_step_hafnia_less_silica_eV": -1.152, "slab_gap_eV": 3.153, "highest_filled_state_shares": {"O": 0.95, "Si": 0.0, "Hf": 0.03, "In": 0.02, "Ti": 0.0}, "lowest_empty_state_shares": {"O": 0.53, "Si": 0.06, "Hf": 0.03, "In": 0.34, "Ti": 0.05}, "threshold_shift_V": -0.265, "largest_force_left_eV_per_angstrom": 0.119, "dopants": {"In": {"effective_coordination_number": 4.57, "oxygen_bond_angstrom": 2.125, "share_of_its_oxygens_on_Si": 0.65, "share_of_its_oxygens_on_Hf": 0.26}, "Ti": {"effective_coordination_number": 3.87, "oxygen_bond_angstrom": 1.838, "share_of_its_oxygens_on_Si": 0.38, "share_of_its_oxygens_on_Hf": 0.38}}, "Si_O_Si_bridges": 41, "oxygens_on_one_Si": 14, "O_O_bonds": 0}, "structure_from_the_learned_potentials": {"cell_angstrom": [10.5, 10.5, 29.0], "elements": "O O O O O O Si O O O O O Si Si O O Si O O Si O O Si Si O O O Si O Si Si O O O O O Si O O O Si O O Si Si Si O Si Si Si Si Si O O Si Si O O O O O Si O O Si O O O O O O O Hf O Hf Hf O Hf Hf Hf O Hf O O O O O O O Hf Hf O Hf Hf O O O O Hf O O O Hf O O O O Hf O O O O O Hf O O O Hf Hf Hf O Hf O O O Hf Hf O O O O O O O O O O Hf Hf O O O Hf O In O In O O In O In In O Ti O O O In O O O Ti O O", "tags": "110111010000111101000011111101010110011010100010111110011111100110000001211121212222122121212111212211212112111221112111122221221122122221211122111111111111111111111", "positions_angstrom": [[8.423, 4.376, 10.921], [3.48, 9.935, 13.507], [5.738, 10.232, 6.351], [7.374, 6.022, 15.358], [1.911, 7.787, 12.012], [4.126, 0.572, 11.033], [6.43, 6.566, 7.58], [7.855, 8.582, 15.448], [1.25, 0.537, 7.464], [0.655, 1.933, 5.344], [3.642, 8.702, 6.789], [6.142, 5.999, 9.101], [4.574, 4.2, 11.655], [5.046, 6.684, 10.09], [10.032, 1.38, 9.173], [5.053, 1.428, 13.531], [0.728, 7.141, 7.98], [2.205, 1.704, 9.561], [9.621, 7.134, 5.434], [8.644, 1.46, 8.319], [10.139, 5.967, 7.738], [3.02, 0.403, 5.671], [6.687, 7.562, 15.237], [8.552, 1.88, 12.767], [6.115, 7.581, 13.704], [7.623, 1.928, 11.471], [8.206, 8.455, 12.327], [8.943, 5.497, 14.98], [0.461, 9.756, 5.239], [4.591, 0.201, 12.556], [0.999, 1.764, 8.501], [4.214, 5.61, 10.927], [2.16, 6.698, 7.328], [0.898, 7.416, 9.564], [5.805, 3.591, 10.739], [4.944, 6.432, 6.865], [1.363, 0.512, 5.848], [7.665, 2.59, 9.022], [5.95, 9.842, 12.417], [7.773, 0.113, 8.092], [3.214, 0.397, 9.682], [8.379, 9.39, 5.922], [5.05, 4.581, 13.143], [7.14, 9.61, 6.979], [4.124, 10.233, 6.729], [3.674, 7.267, 7.5], [3.48, 2.43, 15.288], [10.28, 2.947, 6.329], [9.511, 9.414, 12.521], [6.566, 8.363, 12.352], [1.305, 8.494, 10.712], [7.339, 3.18, 10.482], [8.603, 5.104, 13.413], [0.056, 8.493, 7.385], [9.87, 8.713, 5.932], [4.87, 1.58, 15.149], [1.418, 1.265, 13.481], [10.443, 9.312, 11.214], [3.259, 3.292, 11.708], [9.006, 0.376, 12.947], [0.448, 5.099, 12.232], [9.252, 5.818, 6.382], [8.962, 2.128, 6.867], [5.908, 7.652, 11.066], [9.462, 4.472, 12.17], [9.746, 4.379, 5.738], [3.961, 7.389, 9.095], [6.796, 8.162, 7.643], [7.65, 5.815, 6.787], [4.055, 0.388, 8.222], [0.745, 3.134, 7.644], [2.293, 9.589, 9.981], [5.21, 6.586, 22.231], [8.641, 4.093, 19.98], [5.214, 0.274, 18.335], [8.738, 5.495, 18.54], [5.209, 2.702, 23.704], [6.956, 8.265, 19.634], [3.46, 3.998, 23.334], [1.7, 0.285, 18.142], [1.71, 2.703, 23.707], [6.961, 9.25, 23.332], [10.46, 0.22, 21.946], [6.96, 2.749, 21.75], [7.804, 2.544, 14.011], [5.212, 7.955, 23.702], [5.21, 10.395, 23.756], [4.824, 4.981, 16.13], [3.458, 2.748, 21.75], [1.578, 5.534, 18.505], [3.46, 9.249, 23.332], [3.572, 9.403, 17.887], [6.958, 3.999, 23.334], [10.465, 2.894, 19.671], [7.084, 1.704, 18.048], [2.086, 4.779, 14.418], [3.46, 0.221, 21.943], [0.026, 1.488, 18.21], [8.708, 6.585, 22.232], [10.463, 7.999, 21.746], [8.778, 9.331, 19.861], [8.698, 1.597, 20.069], [10.46, 9.246, 23.333], [1.707, 1.57, 20.081], [3.461, 5.471, 21.945], [7.123, 6.892, 18.146], [5.248, 1.629, 20.016], [1.71, 6.585, 22.23], [10.374, 9.408, 17.823], [10.41, 4.316, 18.229], [4.964, 4.14, 19.303], [8.71, 7.954, 23.703], [8.71, 10.396, 23.761], [6.895, 3.037, 19.571], [8.911, 0.458, 16.341], [1.692, 6.865, 20.109], [10.461, 2.746, 21.752], [8.724, 0.294, 18.407], [10.47, 8.198, 19.598], [3.388, 2.868, 19.62], [6.952, 9.69, 18.153], [5.211, 1.336, 22.232], [3.461, 7.998, 21.748], [1.71, 5.144, 23.758], [5.21, 5.145, 23.759], [5.39, 5.759, 18.037], [1.71, 1.335, 22.234], [8.711, 2.704, 23.707], [2.572, 4.116, 17.41], [1.787, 4.125, 19.929], [8.706, 5.145, 23.76], [6.958, 5.471, 21.945], [10.446, 6.787, 18.128], [6.964, 8.0, 21.747], [1.71, 7.953, 23.701], [6.962, 0.223, 21.944], [1.711, 10.394, 23.76], [3.478, 8.126, 19.578], [10.459, 3.999, 23.336], [2.119, 8.098, 15.003], [5.253, 6.857, 19.971], [8.747, 6.813, 20.117], [8.712, 1.336, 22.235], [10.458, 5.471, 21.946], [3.805, 8.846, 15.849], [4.953, 0.23, 16.058], [8.101, 2.274, 16.08], [3.426, 1.471, 18.154], [1.745, 0.009, 16.011], [9.784, 8.971, 15.853], [10.083, 6.623, 15.054], [6.337, 4.279, 14.565], [1.333, 6.685, 13.66], [5.137, 9.39, 19.845], [1.719, 10.203, 14.214], [0.004, 9.121, 13.834], [7.056, 4.418, 18.019], [8.99, 4.206, 15.938], [1.652, 3.258, 12.905], [1.711, 9.356, 19.612], [6.007, 2.587, 15.746], [5.414, 7.609, 16.235], [3.235, 4.157, 15.759], [9.867, 2.882, 12.499], [3.399, 6.609, 18.156]]}, "structure_after_r2SCAN": {"cell_angstrom": [10.5, 10.5, 29.0], "elements": "O O O O O O Si O O O O O Si Si O O Si O O Si O O Si Si O O O Si O Si Si O O O O O Si O O O Si O O Si Si Si O Si Si Si Si Si O O Si Si O O O O O Si O O Si O O O O O O O Hf O Hf Hf O Hf Hf Hf O Hf O O O O O O O Hf Hf O Hf Hf O O O O Hf O O O Hf O O O O Hf O O O O O Hf O O O Hf Hf Hf O Hf O O O Hf Hf O O O O O O O O O O Hf Hf O O O Hf O In O In O O In O In In O Ti O O O In O O O Ti O O", "tags": "110111010000111101000011111101010110011010100010111110011111100110000001211121212222122121212111212211212112111221112111122221221122122221211122111111111111111111111", "positions_angstrom": [[8.585, 4.359, 10.735], [3.714, 9.796, 13.384], [5.738, 10.232, 6.351], [7.485, 5.916, 15.068], [1.966, 7.866, 11.956], [4.186, 0.53, 10.956], [6.43, 6.566, 7.58], [7.991, 8.447, 15.293], [1.25, 0.537, 7.464], [0.655, 1.933, 5.344], [3.642, 8.702, 6.789], [6.142, 5.999, 9.101], [4.641, 4.205, 11.599], [5.058, 6.7, 10.079], [10.029, 1.392, 9.176], [5.205, 1.388, 13.37], [0.728, 7.141, 7.98], [2.195, 1.692, 9.57], [9.621, 7.134, 5.434], [8.644, 1.46, 8.319], [10.139, 5.967, 7.738], [3.02, 0.403, 5.671], [6.805, 7.454, 15.071], [8.675, 1.85, 12.623], [6.169, 7.608, 13.57], [7.68, 1.979, 11.39], [8.31, 8.379, 12.198], [9.076, 5.436, 14.776], [0.461, 9.756, 5.239], [4.75, 0.145, 12.428], [0.999, 1.764, 8.501], [4.257, 5.663, 10.986], [2.16, 6.698, 7.328], [0.924, 7.369, 9.558], [5.914, 3.705, 10.694], [4.944, 6.432, 6.865], [1.363, 0.512, 5.848], [7.64, 2.596, 8.943], [6.157, 9.882, 12.238], [7.773, 0.113, 8.092], [3.222, 0.397, 9.652], [8.379, 9.39, 5.922], [5.044, 4.463, 13.137], [7.14, 9.61, 6.979], [4.124, 10.233, 6.729], [3.674, 7.267, 7.5], [3.628, 2.242, 15.13], [10.28, 2.947, 6.329], [9.585, 9.377, 12.378], [6.676, 8.37, 12.231], [1.348, 8.503, 10.629], [7.411, 3.226, 10.397], [8.818, 5.017, 13.213], [0.056, 8.493, 7.385], [9.87, 8.713, 5.932], [5.036, 1.424, 14.996], [1.588, 1.074, 13.187], [10.483, 9.327, 11.051], [3.363, 3.255, 11.518], [9.065, 0.335, 12.784], [0.644, 5.019, 12.001], [9.252, 5.818, 6.382], [8.962, 2.128, 6.867], [5.956, 7.698, 10.966], [9.655, 4.417, 11.956], [9.746, 4.379, 5.738], [3.961, 7.389, 9.095], [6.796, 8.162, 7.643], [7.65, 5.815, 6.787], [4.055, 0.388, 8.222], [0.745, 3.134, 7.644], [2.323, 9.575, 9.881], [5.41, 6.313, 21.943], [8.833, 3.826, 19.66], [5.401, 0.017, 18.081], [8.938, 5.219, 18.209], [5.409, 2.429, 23.417], [7.161, 8.005, 19.354], [3.66, 3.725, 23.047], [1.9, 0.05, 17.903], [1.91, 2.43, 23.419], [7.161, 8.976, 23.044], [10.66, -0.054, 21.658], [7.16, 2.475, 21.462], [8.01, 2.534, 13.906], [5.412, 7.681, 23.414], [5.41, 10.121, 23.469], [4.989, 4.797, 15.927], [3.658, 2.474, 21.462], [1.77, 5.276, 18.262], [3.66, 8.976, 23.044], [3.724, 9.179, 17.62], [7.158, 3.725, 23.046], [10.662, 2.641, 19.397], [7.289, 1.472, 17.814], [2.163, 4.6, 14.266], [3.66, -0.053, 21.655], [0.226, 1.257, 17.94], [8.908, 6.311, 21.944], [10.663, 7.726, 21.458], [8.976, 9.067, 19.591], [8.913, 1.327, 19.806], [10.66, 8.973, 23.046], [1.915, 1.304, 19.79], [3.661, 5.198, 21.657], [7.327, 6.642, 17.859], [5.438, 1.367, 19.74], [1.909, 6.311, 21.942], [10.565, 9.18, 17.57], [10.632, 4.049, 17.956], [5.174, 3.89, 19.082], [8.91, 7.68, 23.415], [8.909, 10.122, 23.474], [7.064, 2.802, 19.314], [9.099, 0.309, 16.098], [1.874, 6.607, 19.836], [10.661, 2.473, 21.464], [8.914, 0.053, 18.156], [10.652, 7.929, 19.321], [3.578, 2.631, 19.334], [7.147, 9.458, 17.908], [5.411, 1.062, 21.944], [3.661, 7.724, 21.46], [1.91, 4.871, 23.47], [5.409, 4.871, 23.471], [5.579, 5.522, 17.812], [1.91, 1.061, 21.946], [8.911, 2.431, 23.419], [2.812, 3.855, 17.218], [1.976, 3.872, 19.688], [8.906, 4.871, 23.473], [7.158, 5.197, 21.657], [10.65, 6.535, 17.832], [7.163, 7.726, 21.459], [1.909, 7.68, 23.413], [7.162, -0.051, 21.656], [1.911, 10.121, 23.472], [3.649, 7.883, 19.298], [10.659, 3.725, 23.048], [2.263, 7.928, 14.774], [5.453, 6.598, 19.694], [8.951, 6.538, 19.817], [8.912, 1.063, 21.947], [10.658, 5.198, 21.659], [3.969, 8.676, 15.567], [5.139, 0.034, 15.832], [8.298, 2.159, 15.952], [3.622, 1.234, 17.88], [1.912, -0.168, 15.739], [9.943, 8.778, 15.629], [10.213, 6.566, 14.841], [6.474, 4.106, 14.43], [1.486, 6.523, 13.463], [5.318, 9.116, 19.561], [1.877, 10.015, 13.963], [0.094, 9.066, 13.65], [7.222, 4.159, 17.73], [9.131, 4.2, 15.812], [1.784, 3.09, 12.732], [1.892, 9.096, 19.353], [6.178, 2.402, 15.605], [5.547, 7.438, 16.079], [3.4, 3.976, 15.54], [10.009, 2.81, 12.295], [3.577, 6.361, 17.903]]}, "run_times": ["melt and quench of 2 cells with the learned potential PET-MAD, 64 runs (165 atoms): 2,012 to 5,506 s each on 4 vCPUs (AMD EPYC, Intel Xeon).", "r²SCAN relaxation, 127 runs (165 atoms): 102 to 1,129 s each on 16 vCPUs (AMD EPYC, Intel Xeon).", "HSE06 single point, 4 runs (165 atoms): 474 to 1,427 s each on 16 vCPUs (AMD EPYC, Intel Xeon)."]}